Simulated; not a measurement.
{"formula": "Cu2CdSnTe4", "space_group": "I-42m", "property": "surface energy and band edges", "of": {"face": "(1 0 1)", "termination": "half a plane of Cd, with Te at 0.61 Å beneath it as cut"}, "method": {"name": "r²SCAN+rVV10 on a slab, with HSE06 for the band edges that are marked so", "program": "dft", "known_error": "In our tests on ten faces, ionisation energies were on average 0.4 eV off in HSE06 and 0.8 in r²SCAN, and up to 1.1 and 1.7 too low (MgO), and seven faces' affinities 0.3 and 0.4 eV off on average, and up to 0.9 and 1.2; the surface energy is untested."}, "notes": ["The cut leaves half of one plane on each side, and a face that ends in a whole plane can have very different values.", "The cut breaks 4.7 Cd–Te (2.82 Å) and 4.7 Cu–Te (2.57 Å) bonds per nm², for the two new faces together.", "The slab is bare and stoichiometric. A learned potential (PET-OMat) chose its cut and starting positions, from which r²SCAN+rVV10 relaxed it, with its middle held. A reconstruction may have been missed.", "The remaining notes are on the crystal's structure and ground state.", "r²SCAN+rVV10 puts Cu's and Ag's filled d levels too high, so such a compound's gap is typically 0.6 to 1.1 eV too narrow, and can close.", "With spin–orbit coupling a gap in r²SCAN+rVV10 is usually too narrow, so it needn't be nearer the real one than the gap without."], "caution": "Some of these results are doubtful; see the notes after them.", "structure": {"cell": {"a": 6.218, "c": 12.3}, "sites": [["Cu", "4d", 0, 0.5, 0.25], ["Cd", "2a", 0, 0, 0], ["Sn", "2b", 0, 0, 0.5], ["Te", "8i", 0.2479, 0.2479, 0.358]], "relaxed_in": "r²SCAN+rVV10", "starting_structure": "a calculated one from the Materials Project", "slab": {"atoms": 64, "thickness_A": 22.2, "surface_cell": {"a": 6.22, "b": 13.78, "gamma": 90.0}}}, "values": {"surface_energy_J_per_m2": 0.56, "ionisation_energy_eV": 4.83, "electron_affinity_eV": 4.64, "ionisation_energy_hse06_eV": 5.2, "electron_affinity_hse06_eV": 4.49, "gap_at_face_eV": 0.19, "tensile_surface_stress_averaged_over_directions_N_per_m": -0.2, "outer_atoms_move_out_from_slab_middle_A": {"Cd": -1.74}}, "ground_state": {"method": "r²SCAN+rVV10", "program": "dft", "energy_above_hull_meV_per_atom": 12, "magnetic_order": "none"}, "notes_on_the_results": {"notes": ["Relaxing forms new Cu–Cd bonds of 2.76 Å.", "It moves Cd atoms by up to 1.8 Å, so the values are of a face that has rearranged, and may no longer end as it was cut.", "The values leave out spin–orbit coupling, which takes the crystal's gap from 0.19 to 0.00 eV, and can move both band edges. If it inverts the bands, the real face may have states that cross the gap."]}, "run_times": {"this_property": ["The learned potential PET-OMat, first guess at the structure, which DFT may not use (8 atoms): 9 s on 4 vCPUs (AMD EPYC).", "The learned potential PET-OMat, screening and relaxations of candidate slabs, 4 runs (at most 128 atoms): from 34 s (1 face) to 5.0 min (13 faces) on 16 vCPUs, summing to 7.4 min.", "r²SCAN+rVV10 relaxation in a fixed cell, 7 runs (cell with vacuum): from 3.0 min (24 atoms, 9 k-points, 5 steps) to 27 min (64 atoms, 8 k-points, 5 steps) on 16 vCPUs, summing to 77 min.", "r²SCAN+rVV10 single point, 13 runs: from 69 s (8 atoms, 960 k-points) to 11 min (40 atoms, 56 k-points, cell with vacuum) on 16 vCPUs, summing to 57 min.", "r²SCAN+rVV10 single point, 6 runs: from 47 s (8 atoms, 128 k-points) to 4.5 min (24 atoms, 9 k-points, cell with vacuum) on 4 vCPUs (Intel Xeon), summing to 13 min.", "r²SCAN+rVV10 single point with band energies, 2 runs (cell with vacuum): 4.2 min (32 atoms, 25 k-points, bands at 16 k-points) and 25 min (64 atoms, 15 k-points, bands at 14 k-points) on 16 vCPUs.", "r²SCAN+rVV10 single point with band energies (8 atoms, 75 k-points, bands at 1 k-point): 29 s on 4 vCPUs (Intel Xeon).", "HSE06 single point with band energies, 2 runs (8 atoms, 75 k-points): 53 s (bands at 2 k-points) and 91 s (bands at 3 k-points) on 16 vCPUs.", "HSE06 single point, 3 runs: from 42 s (8 atoms, 75 k-points) to 10 min (24 atoms, 9 k-points, cell with vacuum) on 16 vCPUs, summing to 16 min.", "HSE06 single point (48 atoms, 6 k-points, cell with vacuum): 3.3 h on 32 vCPUs (AMD EPYC).", "Together these used 158 vCPU-hours.", "These runs were for 4 cuts of its faces together."]}}